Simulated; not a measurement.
{"formula": "SrHgI2", "space_group": "R-3m", "property": "relaxed structure and formation energy", "method": {"name": "r²SCAN+rVV10", "program": "our DFT code"}, "notes": ["A learned potential took the relaxation's first steps, and DFT finished it. No distortion of lower symmetry was looked for, except any that an order of spins or orbitals brings, so the crystal may be unstable against one.", "The values with spin–orbit coupling rest on a further run, with no atom moved. All the others leave it out. In our tests on six compounds, our DFT code and VASP differed by 0.01 eV per atom on average in the coupling's effect on the formation energy.", "The hull is built from a list of measured and predicted phases of these elements, in the same method. Most of those were relaxed by a learned potential and then loosely by DFT, which in a few left the potential's cell as it was.", "Our list of phases has no other structure of this formula, so none was compared.", "The gap of a halide in r²SCAN+rVV10 is typically 25 to 35% too narrow, by our tests."], "values": {"formation_energy_eV_per_atom": -1.336, "energy_above_hull_meV_per_atom": 122, "cohesive_energy_eV_per_atom": 2.73, "band_gap_eV": 3.47, "gap_is_direct": false, "least_direct_gap_eV": 3.63, "density_g_per_cm3": 5.02, "volume_Å3_per_atom": 44.84, "magnetic_order": "none", "formation_energy_with_spin_orbit_eV_per_atom": -1.3, "band_gap_with_spin_orbit_eV": 3.38, "least_direct_gap_with_spin_orbit_eV": 3.59, "dimensions_of_bonding": 3, "is_polar": false, "nearest_neighbours_Å": {"Sr–I": 3.27, "Hg–I": 3.95}, "neighbours": {"Sr": "6 I at 3.27 Å [SrI₆ octahedron]", "Hg": "6 I at 3.95 Å", "I": "3 Sr at 3.27 Å and 3 Hg at 3.95 Å"}, "lowest_mixture_of_other_formulas": [{"formula": "SrI2", "space_group": "Pnma", "share_of_atoms": 0.75, "formation_energy_eV_per_atom": -1.944, "structure_is_from": "the Materials Project"}, {"formula": "Hg", "share_of_atoms": 0.25}], "energy_above_that_mixture_meV_per_atom": 122}, "structure": {"cell": {"a": 4.688, "c": 28.266}, "sites": [["Sr", "3a", 0, 0, 0], ["Hg", "3b", 0, 0, 0.5], ["I", "6c", 0, 0, 0.2682]], "relaxed_in": "r²SCAN+rVV10", "before_relaxation": {"source": "a calculated one from the Alexandria database", "space_group": "R-3m", "cell": {"a": 4.803, "c": 31.743}, "sites": [["Sr", "3a", 0, 0, 0], ["Hg", "3b", 0, 0, 0.5], ["I", "6c", 0, 0, 0.2764]]}}, "notes_on_the_results": {"notes": ["Through its 6 I, Sr shares edges with 6 Sr and 6 Hg, and corners with 6 Hg. Through its 6 I, Hg shares edges with 6 Sr and 6 Hg, and corners with 6 Sr.", "The crystal's strongest bonds, judged by their lengths, formed layers before its relaxation, and now form a three-dimensional network. A bond that joins them, Hg–I, has shortened from 4.45 to 3.95 Å.", "The formation energy is relative to fcc Sr (ferromagnetic in r²SCAN+rVV10, unlike the real metal; the moments lower that metal by about 8 meV per Sr atom), solid Hg and solid I₂.", "No moments survive from a start with parallel spins.", "The band gap is indirect, from the zone-boundary point k = (0, 0, 1.5) to the zone-boundary point k = (0, 0.5, 1). The least direct gap lies at the zone-boundary point k = (0.5, 0, 0.5). Here k is in the reciprocal axes of the conventional cell."], "on_the_method": {"known_error": "On compounds with a large volume per atom in our tests, it missed measured formation enthalpies by 0.06 eV per atom and volumes by 1.7% on average. Its competing phases and elements may have used any of our builds. Put on one zero, their energies agreed within 0.13 meV per atom in nine of ten, but about one magnetic run in fifty ended in another state."}}, "run_times": {"relaxation_and_ground_state": ["The learned potential PET-MAD, first guess at the structure, which DFT may not use (4 atoms): 10 s on 4 vCPUs (AMD EPYC).", "Our DFT code, r²SCAN+rVV10 single point, 2 runs (4 atoms): 7 s (49 k-points) and 11 s (50 k-points, spin-polarised) on 4 vCPUs (Intel Xeon).", "Our DFT code, r²SCAN+rVV10 relaxation, 3 runs (4 atoms): from 7 s (50 k-points, 2 steps) to 12 s (50 k-points, 7 steps) on 4 vCPUs (Intel Xeon), summing to 30 s.", "Our DFT code, r²SCAN+rVV10 single point with band energies, 2 runs (4 atoms, 50 k-points): 7 s (bands at 16 k-points) and 10 s (bands at 48 k-points) on 4 vCPUs (Intel Xeon).", "Our DFT code, r²SCAN+rVV10+SOC single point with band energies (4 atoms, 49 k-points, bands at 8 k-points): 9 s on 4 vCPUs (Intel Xeon).", "Together these used 5.6 vCPU-minutes."]}}